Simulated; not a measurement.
{"formula": "Rh", "space_group": "Fm-3m", "property": "the elastic constants, and the bulk, shear and Young's moduli", "method": {"name": "small strains, starting from the crystal as relaxed in revTPSS", "program": "VASP 6.6.1", "run_in": "revTPSS", "as_run": ["VASP strained the relaxed crystal, in revTPSS."], "in_general": "The cell is strained slightly along each independent direction, its atoms are relaxed, and the elastic constants are read from the stresses, in the ground state's own method and magnetic order. The moduli are Hill's means for a dense polycrystal at 0 K. They say how a perfect crystal gives at first, and nothing of when it yields or breaks. Our DFT code, VASP or ABINIT gives the forces and stresses, and our own scripts fit the constants to them. Outside our DFT code they also relax the atoms, and they correct VASP's stress for its cutoff."}, "notes": ["VASP strained the relaxed crystal, in revTPSS."], "structure": {"cell": {"a": 3.783}, "sites": [["Rh", "4a", 0, 0, 0]], "relaxed_in": "revTPSS", "starting_structure": "a measured one from the Crystallography Open Database"}, "values": {"bulk_modulus_in_GPa": 299, "shear_modulus_in_GPa": 176, "Young's_modulus_in_GPa": 442}, "notes_on_the_results": {"notes": ["Elastic constants in GPa (atoms relaxed under strains of about 2%): C₁₁ = 473, C₁₂ = 213, C₄₄ = 216.", "A polycrystal, by Hill's mean: bulk modulus 299 GPa, shear modulus 176 GPa, Young's modulus 442 GPa, Poisson's ratio 0.25."]}, "run_times": {"this_calculation": ["The learned potential PET-OMat, finite-difference Hessian to precondition DFT's relaxation, 2 runs (1 atom): 2 s each on 4 vCPUs (AMD EPYC).", "VASP, revTPSS relaxation in a fixed cell for the elastic constants, 2 runs (1 atom, 30×30×30 k-mesh, 1 step): 3.2 to 3.3 min each on 16 vCPUs (AMD EPYC).", "Together these used 1.8 vCPU-hours."]}}